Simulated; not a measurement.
{"series": "GaN with 8 X on cation sites and 8 Si on cation sites, in a cell of 48 formula units, stress-free", "what_changes": "the element X", "about": "These values are gathered from the members' own records, and the series may have further members that aren't given here. A pair of members is compared in the methods that have both. The methods disagree on it if two put it in opposite orders, each by more than any stated margin, and it's otherwise too close to tell if one is within that margin. Signs are counted likewise. A percentage is null where the mean size is within the margin. Agreement between methods doesn't show that they're right.", "quantities": [{"quantity": "the rock salt phase's energy over the wurtzite phase's, in meV per formula unit", "methods_and_checks": ["DFT, from structures that the learned potential PET-MAD proposed. Each semilocal functional has its own relaxations, and any other method is a single point on those of r²SCAN+rVV10. Rock salt's cations are always quasi-random. The nearest checks against measurements follow, for r²SCAN+rVV10. The dopant's share past which rock salt is lower than wurtzite, against where it first appears in films: 33% off on 4 values (mark 25%). This missed our marks. It's 49% against 35 to 40% in AlScN, 37% against 58% in ZnMgO, and 19% against 30% in AlCrN."], "members": [{"member": "Mg", "r²SCAN+rVV10": 675.2, "r²SCAN": 724.6, "PBEsol": 614.6, "LDA": 621.1, "HSE06": 717.9}, {"member": "Ca", "note": "No value, as the rock salt phase distorted past our own limit of 0.40 Å rms."}, {"member": "Zn", "r²SCAN+rVV10": 822.9, "r²SCAN": 872.7, "PBEsol": 766.2, "LDA": 784.3, "HSE06": 863.8}, {"member": "Be", "r²SCAN+rVV10": 880.6, "r²SCAN": 918.1, "PBEsol": 811.2, "LDA": 827.3, "HSE06": 905.5}, {"member": "Sr", "note": "No value, as the wurtzite phase had 1 of its 24 columns turn over."}], "agreement": {"margin": 2.0, "all methods": {"on_each_member's_sign": {"agree": 3, "disagree": 0}, "on_each_pair's_order": {"agree": 3, "disagree": 0}}, "r²SCAN against r²SCAN+rVV10": {"on_each_member's_sign": {"agree": 3, "disagree": 0}, "on_each_pair's_order": {"agree": 3, "disagree": 0}, "mean_difference": 45.6, "mean_absolute_difference_as_percent_of_the_mean_size": 5.7, "mean_absolute_difference_in_changes_between_members_as_percent_of_their_mean_size": 6.0}, "PBEsol against r²SCAN+rVV10": {"on_each_member's_sign": {"agree": 3, "disagree": 0}, "on_each_pair's_order": {"agree": 3, "disagree": 0}, "mean_difference": -62.2, "mean_absolute_difference_as_percent_of_the_mean_size": 7.8, "mean_absolute_difference_in_changes_between_members_as_percent_of_their_mean_size": 6.2}, "LDA against r²SCAN+rVV10": {"on_each_member's_sign": {"agree": 3, "disagree": 0}, "on_each_pair's_order": {"agree": 3, "disagree": 0}, "mean_difference": -48.7, "mean_absolute_difference_as_percent_of_the_mean_size": 6.1, "mean_absolute_difference_in_changes_between_members_as_percent_of_their_mean_size": 7.5}, "HSE06 against r²SCAN+rVV10": {"on_each_member's_sign": {"agree": 3, "disagree": 0}, "on_each_pair's_order": {"agree": 3, "disagree": 0}, "mean_difference": 36.2, "mean_absolute_difference_as_percent_of_the_mean_size": 4.6, "mean_absolute_difference_in_changes_between_members_as_percent_of_their_mean_size": 8.7}}}, {"quantity": "the wurtzite phase's gap, in eV", "methods_and_checks": ["DFT, from structures that the learned potential PET-MAD proposed. Each semilocal functional has its own relaxations, and any other method is a single point on those of r²SCAN+rVV10. The gap counts a defect's level. The nearest checks against measurements follow. The HSE06 gap, against AlScN, AlBN, AlYN and ZnMgO films: 12% off on 13 values (mark 10%); the changes are 39% off; 7 of 8 go the right way. This missed our marks."], "members": [{"member": "Mg", "r²SCAN+rVV10": 2.13, "r²SCAN": 2.12, "PBEsol": 1.62, "LDA": 1.84, "HSE06": 3.03}, {"member": "Ca", "r²SCAN+rVV10": 1.79, "r²SCAN": 1.78, "PBEsol": 1.37, "LDA": 1.58, "HSE06": 2.65}, {"member": "Zn", "r²SCAN+rVV10": 1.73, "r²SCAN": 1.74, "PBEsol": 1.29, "LDA": 1.5, "HSE06": 2.69}, {"member": "Be", "r²SCAN+rVV10": 2.69, "r²SCAN": 2.69, "PBEsol": 2.17, "LDA": 2.39, "HSE06": 3.58}, {"member": "Sr", "note": "No value, as the wurtzite phase had 1 of its 24 columns turn over."}], "agreement": {"margin": 0.03, "all methods": {"on_each_member's_sign": {"agree": 4, "disagree": 0}, "on_each_pair's_order": {"agree": 5, "disagree": 1}}, "r²SCAN against r²SCAN+rVV10": {"on_each_member's_sign": {"agree": 4, "disagree": 0}, "on_each_pair's_order": {"agree": 6, "disagree": 0}, "mean_difference": -0.0025, "mean_absolute_difference_as_percent_of_the_mean_size": 0.4, "mean_absolute_difference_in_changes_between_members_as_percent_of_their_mean_size": 2.2}, "PBEsol against r²SCAN+rVV10": {"on_each_member's_sign": {"agree": 4, "disagree": 0}, "on_each_pair's_order": {"agree": 6, "disagree": 0}, "mean_difference": -0.472, "mean_absolute_difference_as_percent_of_the_mean_size": 22.7, "mean_absolute_difference_in_changes_between_members_as_percent_of_their_mean_size": 11.5}, "LDA against r²SCAN+rVV10": {"on_each_member's_sign": {"agree": 4, "disagree": 0}, "on_each_pair's_order": {"agree": 6, "disagree": 0}, "mean_difference": -0.257, "mean_absolute_difference_as_percent_of_the_mean_size": 12.4, "mean_absolute_difference_in_changes_between_members_as_percent_of_their_mean_size": 10.2}, "HSE06 against r²SCAN+rVV10": {"on_each_member's_sign": {"agree": 4, "disagree": 0}, "on_each_pair's_order": {"agree": 5, "disagree": 1}, "mean_difference": 0.902, "mean_absolute_difference_as_percent_of_the_mean_size": 43.3, "mean_absolute_difference_in_changes_between_members_as_percent_of_their_mean_size": 9.6}}}, {"quantity": "the barrier to uniform reversal by the layered hexagonal structure, in meV per formula unit", "methods_and_checks": ["DFT, from structures that the learned potential PET-MAD proposed. Each semilocal functional has its own relaxations, and any other method is a single point on those of r²SCAN+rVV10. A barrier is its top over the starting state, so it leaves out the larger climb from any lower structure on the way. Barriers have no measured values. The nearest checks against measurements follow, for r²SCAN+rVV10. The steepest slope of a uniform reversal's energy against its polarisation, in stress-free cells, against alloy films' coercive fields: 4.0 times as large on 9 values (mark 50%). This missed our marks. In clamped AlScN it's 6 times. Films switch by nuclei and moving walls. That slope's relative changes, against those of coercive fields: the changes are 39% off; 12 of 14 go the right way. This met our marks."], "members": [{"member": "Mg", "r²SCAN+rVV10": 424.6, "r²SCAN": 432.9, "PBEsol": 394.5, "LDA": 404.8, "HSE06": 428.5}, {"member": "Ca", "r²SCAN+rVV10": 415.7, "r²SCAN": 419.4, "PBEsol": 379.3, "LDA": 388.2, "HSE06": 420.6}, {"member": "Zn", "r²SCAN+rVV10": 483.8, "r²SCAN": 489.8, "PBEsol": 450.0, "LDA": 466.2, "HSE06": 484.3}, {"member": "Be", "r²SCAN+rVV10": 489.7, "r²SCAN": 491.2, "PBEsol": 459.9, "LDA": 476.4, "HSE06": 485.7}, {"member": "Sr", "note": "No value, as the wurtzite phase had 1 of its 24 columns turn over."}], "agreement": {"margin": 2.0, "all methods": {"on_each_member's_sign": {"agree": 4, "disagree": 0}, "on_each_pair's_order": {"agree": 5, "disagree": 0, "too_close_to_tell": 1}}, "r²SCAN against r²SCAN+rVV10": {"on_each_member's_sign": {"agree": 4, "disagree": 0}, "on_each_pair's_order": {"agree": 5, "disagree": 0, "too_close_to_tell": 1}, "mean_difference": 4.87, "mean_absolute_difference_as_percent_of_the_mean_size": 1.1, "mean_absolute_difference_in_changes_between_members_as_percent_of_their_mean_size": 8.1}, "PBEsol against r²SCAN+rVV10": {"on_each_member's_sign": {"agree": 4, "disagree": 0}, "on_each_pair's_order": {"agree": 6, "disagree": 0}, "mean_difference": -32.5, "mean_absolute_difference_as_percent_of_the_mean_size": 7.2, "mean_absolute_difference_in_changes_between_members_as_percent_of_their_mean_size": 8.4}, "LDA against r²SCAN+rVV10": {"on_each_member's_sign": {"agree": 4, "disagree": 0}, "on_each_pair's_order": {"agree": 6, "disagree": 0}, "mean_difference": -19.6, "mean_absolute_difference_as_percent_of_the_mean_size": 4.3, "mean_absolute_difference_in_changes_between_members_as_percent_of_their_mean_size": 15.9}, "HSE06 against r²SCAN+rVV10": {"on_each_member's_sign": {"agree": 4, "disagree": 0}, "on_each_pair's_order": {"agree": 5, "disagree": 0, "too_close_to_tell": 1}, "mean_difference": 1.33, "mean_absolute_difference_as_percent_of_the_mean_size": 0.7, "mean_absolute_difference_in_changes_between_members_as_percent_of_their_mean_size": 10.7}}}, {"quantity": "the barrier on the lowest free path found, in meV per formula unit", "methods_and_checks": ["DFT, from structures that the learned potential PET-MAD proposed. Each semilocal functional has its own relaxations, and any other method is a single point on those of r²SCAN+rVV10. A barrier is its top over the starting state, so it leaves out the larger climb from any lower structure on the way. On a free path the rows of atoms needn't reverse in step, so its barrier depends on the cell's size. The main method is r²SCAN+rVV10. The other methods have only the saddle that is highest in the main one. Barriers have no measured values. The nearest checks against measurements follow, for r²SCAN+rVV10. The steepest slope of a uniform reversal's energy against its polarisation, in stress-free cells, against alloy films' coercive fields: 4.0 times as large on 9 values (mark 50%). This missed our marks. In clamped AlScN it's 6 times. Films switch by nuclei and moving walls. That slope's relative changes, against those of coercive fields: the changes are 39% off; 12 of 14 go the right way. This met our marks."], "members": [{"member": "Mg", "r²SCAN+rVV10": 103.6, "r²SCAN": 98.2, "PBEsol": 98.1, "LDA": 104.7, "HSE06": 95.2}, {"member": "Ca", "r²SCAN+rVV10": 87.4, "r²SCAN": 83.9, "PBEsol": 80.9, "LDA": 85.1, "HSE06": 82.6}, {"member": "Zn", "r²SCAN+rVV10": 114.1, "r²SCAN": 108.5, "PBEsol": 106.8, "LDA": 113.7, "HSE06": 105.6}, {"member": "Be", "r²SCAN+rVV10": 104.0, "r²SCAN": 98.7, "PBEsol": 98.9, "LDA": 105.2, "HSE06": 96.3}, {"member": "Sr", "note": "No value, as the wurtzite phase had 1 of its 24 columns turn over."}], "agreement": {"margin": 2.0, "all methods": {"on_each_member's_sign": {"agree": 4, "disagree": 0}, "on_each_pair's_order": {"agree": 5, "disagree": 0, "too_close_to_tell": 1}}, "r²SCAN against r²SCAN+rVV10": {"on_each_member's_sign": {"agree": 4, "disagree": 0}, "on_each_pair's_order": {"agree": 5, "disagree": 0, "too_close_to_tell": 1}, "mean_difference": -4.95, "mean_absolute_difference_as_percent_of_the_mean_size": 4.8, "mean_absolute_difference_in_changes_between_members_as_percent_of_their_mean_size": 8.0}, "PBEsol against r²SCAN+rVV10": {"on_each_member's_sign": {"agree": 4, "disagree": 0}, "on_each_pair's_order": {"agree": 5, "disagree": 0, "too_close_to_tell": 1}, "mean_difference": -6.1, "mean_absolute_difference_as_percent_of_the_mean_size": 6.0, "mean_absolute_difference_in_changes_between_members_as_percent_of_their_mean_size": 9.4}, "LDA against r²SCAN+rVV10": {"on_each_member's_sign": {"agree": 4, "disagree": 0}, "on_each_pair's_order": {"agree": 5, "disagree": 0, "too_close_to_tell": 1}, "mean_difference": -0.1, "mean_absolute_difference_as_percent_of_the_mean_size": 1.2, "mean_absolute_difference_in_changes_between_members_as_percent_of_their_mean_size": 14.9}, "HSE06 against r²SCAN+rVV10": {"on_each_member's_sign": {"agree": 4, "disagree": 0}, "on_each_pair's_order": {"agree": 5, "disagree": 0, "too_close_to_tell": 1}, "mean_difference": -7.35, "mean_absolute_difference_as_percent_of_the_mean_size": 7.2, "mean_absolute_difference_in_changes_between_members_as_percent_of_their_mean_size": 14.7}}}, {"quantity": "the polarisation that reverses by the layered hexagonal structure, in μC/cm²", "methods_and_checks": ["DFT, from structures that the learned potential PET-MAD proposed. Each semilocal functional has its own relaxations, and any other method is a single point on those of r²SCAN+rVV10. The nearest checks against measurements follow, for r²SCAN+rVV10. The polarisation, against the remanent one of AlScN, AlBN, AlYN, AlGdN, GaScN and ZnMgO films: 7% off on 15 values (mark 10%); the changes are 37% off; 6 of 6 go the right way. This met our marks."], "members": [{"member": "Mg", "r²SCAN+rVV10": 134.5, "r²SCAN": 133.9, "PBEsol": 134.0, "LDA": 136.7}, {"member": "Ca", "r²SCAN+rVV10": 127.5, "r²SCAN": 126.8, "PBEsol": 127.2, "LDA": 129.7}, {"member": "Zn", "r²SCAN+rVV10": 137.2, "r²SCAN": 136.5, "PBEsol": 136.9, "LDA": 139.7}, {"member": "Be", "r²SCAN+rVV10": 142.4, "r²SCAN": 141.7, "PBEsol": 142.1, "LDA": 144.9}, {"member": "Sr", "note": "No value, as the wurtzite phase had 1 of its 24 columns turn over."}], "agreement": {"margin": 0.3, "all methods": {"on_each_member's_sign": {"agree": 4, "disagree": 0}, "on_each_pair's_order": {"agree": 6, "disagree": 0}}, "r²SCAN against r²SCAN+rVV10": {"on_each_member's_sign": {"agree": 4, "disagree": 0}, "on_each_pair's_order": {"agree": 6, "disagree": 0}, "mean_difference": -0.675, "mean_absolute_difference_as_percent_of_the_mean_size": 0.5, "mean_absolute_difference_in_changes_between_members_as_percent_of_their_mean_size": 0.6}, "PBEsol against r²SCAN+rVV10": {"on_each_member's_sign": {"agree": 4, "disagree": 0}, "on_each_pair's_order": {"agree": 6, "disagree": 0}, "mean_difference": -0.35, "mean_absolute_difference_as_percent_of_the_mean_size": 0.3, "mean_absolute_difference_in_changes_between_members_as_percent_of_their_mean_size": 1.3}, "LDA against r²SCAN+rVV10": {"on_each_member's_sign": {"agree": 4, "disagree": 0}, "on_each_pair's_order": {"agree": 6, "disagree": 0}, "mean_difference": 2.35, "mean_absolute_difference_as_percent_of_the_mean_size": 1.7, "mean_absolute_difference_in_changes_between_members_as_percent_of_their_mean_size": 2.5}}}]}